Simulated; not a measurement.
{"material": "amorphous SiO₂/largely crystalline HfO₂ with an oxide layer of 75% Sc and 25% Be", "family": "dipole layers between amorphous silica and largely crystalline hafnia", "design": {"dopant": "Be", "codopant": "Sc", "share": 75}, "added_cations_1e14_per_cm2": {"Be": 1.81, "Sc": 5.44}, "method": "Learned potentials made this structure. NEP89 quenched the two films, and PET-MAD relaxed them, and then, with every mass set to 25 u, melted the middle of the stack at 5000 K, held it at 3200 K for 4.5 ps, cooled it to 1400 K in 9 ps and then to 100 K, and relaxed it. r²SCAN at 500 eV (PAW, Γ point, dipole correction) then relaxed it for up to 12 steps, towards 0.12 eV/Å. Atoms tagged 0 stayed where the potentials put them, and those tagged 2 moved as one body. The undoped stacks' and crystalline oxides' values were calculated beforehand in the DFT code, with the same PAW files. A threshold shift is the vacuum step of a blank, which is the same stack with a layer of HfO₂, less this stack's.", "check_against_measurements": "This method missed its check: for six elements, differences between mean shifts were 0.32 V off, where 0.25 was allowed and predicting no change gives 0.44. That supports a large change's direction, and not its size. The other quantities are unchecked. No measured shift was compared for Be. Measured with Sc alone, in other stacks: −0.05 V for a whole film of its oxide, with fixed charge taken out (Adachi et al., ECS Transactions 11(4), 157, 2007).", "limits": "There is no silicon channel, gate metal or fixed charge, and the layer was put at the interface by hand. The potentials have no explicit long-range electrostatics. PET-MAD's energies favour large dipoles more than r²SCAN's do, so it probably exaggerates differences between layers. The slab's free faces can set its gap. The melt's height is fixed by an assumed volume for each oxide, which the added thickness mostly repeats.", "note": "This is one small glass. Its step scatters from glass to glass by 0.6 to 1.2 V, depending on the layer, so only the mean of many is a prediction. A state's shares are as the DFT code divides it among the atoms, and another division would give other shares.", "zero_of_the_shifts": "The blank only adds HfO₂ to HfO₂, which should shift nothing, yet its vacuum step lies 0.26 ± 0.05 V from that of the stack with no layer, for an unknown cause. So the zero of these shifts is unsure by about that much, and those from the blank were mostly more negative than the measured ones. This layer's mean shift is negative from the blank and positive from the stack with no layer, so the calculation doesn't show which way it moves a threshold.", "threshold_shift_of_all_cells_V": {"mean": -0.103, "standard_error": 0.061, "cells": 128, "mean_from_the_stack_with_no_layer": 0.162}, "r2SCAN": {"vacuum_step_hafnia_less_silica_eV": 0.969, "slab_gap_eV": 2.487, "highest_filled_state_shares": {"Si": 0.0, "O": 0.95, "Hf": 0.05, "Sc": 0.0, "Be": 0.0}, "lowest_empty_state_shares": {"Si": 0.43, "O": 0.56, "Hf": 0.0, "Sc": 0.0, "Be": 0.01}, "threshold_shift_V": -2.361, "largest_force_left_eV_per_angstrom": 0.067, "dopants": {"Be": {"effective_coordination_number": 2.94, "oxygen_bond_angstrom": 1.528, "share_of_its_oxygens_on_Si": 0.67, "share_of_its_oxygens_on_Hf": 0.17}, "Sc": {"effective_coordination_number": 4.94, "oxygen_bond_angstrom": 2.08, "share_of_its_oxygens_on_Si": 0.46, "share_of_its_oxygens_on_Hf": 0.62}}, "Si_O_Si_bridges": 41, "oxygens_on_one_Si": 13, "O_O_bonds": 0}, "structure_from_the_learned_potentials": {"cell_angstrom": [10.5, 10.5, 28.0], "elements": "Si O O O O O O O O O Si Si O Si O O O O O Si O O Si Si Si O O Si O O O O O Si Si Si Si O O O Si O Si O O Si O Si O O O O O O O Si Si O O Si O Si Si O O Si O O O O O Si Hf Hf O Hf Hf O O O Hf O Hf O O O O O O O O O O O Hf Hf O O O O O O O O O O O Hf O O O Hf O Hf Hf O Hf O O Hf O Hf Hf O O Hf O O Hf O O Hf Hf O Hf O O O Hf O Hf O O Hf Sc O O Be Be O O O Sc Sc O O Sc Sc O Sc O O O", "tags": "0100100000001111101000011001101000111101010101101010101100100110000111101112121222122222222111221122211212211212121112121222111221112121111212211111111111111111111", "positions_angstrom": [[1.001, 0.464, 6.022], [0.651, 9.453, 9.936], [0.733, 9.462, 5.395], [10.414, 1.648, 5.68], [5.508, 9.768, 14.156], [9.079, 9.995, 8.359], [3.467, 5.588, 7.234], [7.79, 6.24, 5.034], [2.524, 7.428, 5.408], [0.857, 7.606, 7.346], [3.625, 1.691, 6.485], [9.263, 5.832, 5.616], [1.761, 5.126, 11.473], [6.877, 10.144, 14.959], [5.559, 3.483, 13.634], [9.639, 3.65, 11.143], [7.015, 7.482, 12.164], [1.061, 4.887, 7.583], [9.776, 9.095, 12.312], [0.24, 6.236, 7.976], [2.949, 3.075, 6.972], [9.174, 3.035, 7.713], [0.988, 7.881, 5.744], [8.551, 4.847, 11.047], [2.809, 3.955, 10.985], [4.939, 6.402, 5.085], [7.831, 2.153, 5.655], [2.409, 1.312, 12.612], [0.311, 6.352, 9.561], [4.55, 7.909, 7.166], [4.531, 0.616, 10.295], [6.599, 3.22, 7.713], [0.977, 0.293, 7.627], [2.572, 4.368, 7.846], [9.189, 2.084, 10.921], [0.011, 0.05, 8.947], [0.671, 6.288, 11.133], [7.359, 9.21, 10.234], [10.41, 6.859, 5.024], [7.066, 1.232, 14.71], [3.802, 6.824, 6.2], [7.857, 2.279, 9.912], [9.294, 2.764, 6.09], [8.084, 4.834, 9.46], [5.089, 1.95, 5.818], [6.303, 8.147, 10.881], [2.813, 4.003, 9.37], [7.906, 3.385, 8.69], [2.3, 2.505, 11.492], [3.947, 0.714, 7.719], [1.59, 10.462, 12.173], [9.305, 6.053, 7.24], [10.246, 1.325, 9.928], [6.349, 5.993, 7.195], [4.66, 3.059, 15.909], [5.592, 4.501, 12.378], [7.565, 9.588, 8.689], [6.233, 4.165, 5.259], [1.289, 7.681, 11.665], [6.339, 5.727, 5.589], [6.504, 0.295, 8.464], [5.013, 0.571, 8.853], [0.672, 9.234, 11.568], [2.498, 0.951, 5.574], [7.126, 8.416, 7.67], [6.422, 2.822, 6.126], [9.533, 4.225, 5.364], [9.548, 6.066, 11.688], [5.768, 7.287, 9.552], [4.405, 4.149, 11.318], [5.006, 8.872, 11.584], [5.906, 7.376, 7.901], [1.724, 4.897, 18.506], [9.758, 5.364, 15.831], [0.245, 6.993, 14.495], [8.793, 7.027, 22.548], [5.395, 6.151, 18.965], [1.79, 8.281, 20.963], [6.553, 2.645, 18.289], [1.793, 0.306, 21.158], [3.542, 9.693, 21.447], [5.292, 8.281, 20.965], [7.488, 7.625, 16.337], [0.045, 5.877, 22.971], [3.542, 3.07, 22.918], [8.792, 5.554, 21.162], [0.042, 8.317, 22.92], [5.291, 3.03, 20.962], [7.038, 3.069, 22.917], [7.042, 8.319, 22.923], [3.544, 0.63, 22.972], [1.973, 8.656, 16.897], [3.664, 4.33, 19.336], [2.185, 1.961, 14.061], [3.543, 4.442, 21.447], [0.042, 9.692, 21.45], [6.648, 7.436, 18.21], [1.064, 5.81, 16.769], [0.043, 3.068, 22.916], [7.041, 0.63, 22.976], [1.793, 3.032, 20.962], [7.181, 9.762, 19.402], [10.454, 4.158, 19.169], [3.543, 5.879, 22.974], [3.76, 0.34, 15.605], [8.792, 8.281, 20.965], [5.294, 0.306, 21.158], [10.069, 0.18, 17.467], [8.856, 6.484, 17.359], [5.291, 5.556, 21.158], [3.37, 8.329, 14.318], [7.042, 9.692, 21.452], [3.977, 0.79, 12.716], [1.794, 7.026, 22.545], [8.455, 3.498, 18.63], [7.05, 4.883, 19.37], [6.645, 0.6, 18.183], [8.791, 0.305, 21.162], [4.63, 1.103, 18.122], [5.293, 1.777, 22.545], [5.253, 5.07, 17.295], [8.792, 1.777, 22.547], [5.292, 7.027, 22.548], [7.041, 5.88, 22.972], [3.261, 9.555, 19.248], [4.55, 3.131, 17.942], [8.706, 1.381, 18.208], [0.043, 0.629, 22.972], [1.794, 1.778, 22.545], [8.262, 6.323, 14.845], [0.048, 9.455, 19.18], [1.944, 8.1, 18.893], [7.041, 4.443, 21.447], [8.699, 3.897, 16.758], [0.043, 4.442, 21.446], [10.058, 1.042, 15.576], [7.144, 4.636, 11.847], [8.988, 8.98, 17.188], [9.147, 7.843, 18.906], [1.795, 5.556, 21.155], [1.977, 7.205, 15.412], [3.538, 8.32, 22.917], [8.792, 3.031, 20.963], [4.96, 5.044, 15.24], [9.014, 2.124, 14.353], [5.091, 5.824, 13.15], [3.168, 5.63, 15.14], [3.994, 9.656, 14.725], [4.545, 10.343, 11.627], [2.377, 3.452, 17.283], [6.592, 9.876, 16.543], [3.26, 6.643, 18.687], [3.072, 0.01, 17.472], [5.266, 7.748, 13.55], [8.988, 1.551, 12.41], [0.34, 6.846, 19.123], [1.286, 2.418, 15.775], [8.962, 7.63, 13.339], [7.926, 8.962, 14.6], [4.864, 1.699, 14.492], [10.36, 3.635, 14.807], [1.386, 1.012, 17.388], [5.754, 7.016, 15.402]]}, "structure_after_r2SCAN": {"cell_angstrom": [10.5, 10.5, 28.0], "elements": "Si O O O O O O O O O Si Si O Si O O O O O Si O O Si Si Si O O Si O O O O O Si Si Si Si O O O Si O Si O O Si O Si O O O O O O O Si Si O O Si O Si Si O O Si O O O O O Si Hf Hf O Hf Hf O O O Hf O Hf O O O O O O O O O O O Hf Hf O O O O O O O O O O O Hf O O O Hf O Hf Hf O Hf O O Hf O Hf Hf O O Hf O O Hf O O Hf Hf O Hf O O O Hf O Hf O O Hf Sc O O Be Be O O O Sc Sc O O Sc Sc O Sc O O O", "tags": "0100100000001111101000011001101000111101010101101010101100100110000111101112121222122222222111221122211212211212121112121222111221112121111212211111111111111111111", "positions_angstrom": [[1.001, 0.464, 6.022], [0.658, 9.36, 9.876], [0.733, 9.462, 5.395], [10.414, 1.648, 5.68], [5.32, 9.528, 14.08], [9.079, 9.995, 8.359], [3.467, 5.588, 7.234], [7.79, 6.24, 5.034], [2.524, 7.428, 5.408], [0.857, 7.606, 7.346], [3.625, 1.691, 6.485], [9.263, 5.832, 5.616], [1.741, 5.004, 11.455], [6.689, 9.871, 14.893], [5.532, 3.251, 13.582], [9.622, 3.555, 11.115], [6.982, 7.298, 12.071], [1.061, 4.887, 7.583], [9.699, 8.924, 12.189], [0.24, 6.236, 7.976], [2.949, 3.075, 6.972], [9.174, 3.035, 7.713], [0.988, 7.881, 5.744], [8.527, 4.744, 11.054], [2.777, 3.82, 10.958], [4.939, 6.402, 5.085], [7.831, 2.153, 5.655], [2.335, 1.175, 12.519], [0.294, 6.313, 9.558], [4.55, 7.909, 7.166], [4.482, 0.4, 10.26], [6.599, 3.22, 7.713], [0.977, 0.293, 7.627], [2.572, 4.368, 7.846], [9.108, 2.004, 10.95], [0.015, 0.014, 8.96], [0.653, 6.176, 11.132], [7.314, 9.155, 10.215], [10.41, 6.859, 5.024], [6.852, 0.968, 14.731], [3.802, 6.824, 6.2], [7.832, 2.247, 9.873], [9.294, 2.764, 6.09], [8.081, 4.817, 9.461], [5.089, 1.95, 5.818], [6.285, 8.05, 10.848], [2.806, 3.969, 9.35], [7.906, 3.385, 8.69], [2.236, 2.356, 11.378], [3.947, 0.714, 7.719], [1.49, 10.335, 12.133], [9.305, 6.053, 7.24], [10.204, 1.236, 9.983], [6.349, 5.993, 7.195], [4.424, 2.801, 15.78], [5.566, 4.275, 12.335], [7.565, 9.588, 8.689], [6.233, 4.165, 5.259], [1.29, 7.575, 11.627], [6.339, 5.727, 5.589], [6.504, 0.295, 8.464], [5.003, 0.497, 8.845], [0.618, 9.099, 11.508], [2.498, 0.951, 5.574], [7.126, 8.416, 7.67], [6.422, 2.822, 6.126], [9.533, 4.225, 5.364], [9.532, 5.95, 11.664], [5.747, 7.217, 9.515], [4.383, 3.908, 11.268], [4.961, 8.708, 11.545], [5.906, 7.376, 7.901], [1.494, 4.578, 18.348], [9.605, 5.082, 15.64], [0.094, 6.727, 14.316], [8.557, 6.631, 22.339], [5.199, 5.877, 18.842], [1.553, 7.885, 20.755], [6.335, 2.353, 18.054], [1.557, -0.09, 20.95], [3.306, 9.297, 21.239], [5.056, 7.885, 20.757], [7.319, 7.291, 16.197], [-0.191, 5.481, 22.763], [3.306, 2.674, 22.71], [8.556, 5.158, 20.953], [-0.194, 7.921, 22.712], [5.054, 2.634, 20.754], [6.802, 2.673, 22.709], [6.806, 7.923, 22.714], [3.307, 0.234, 22.763], [1.782, 8.354, 16.718], [3.404, 3.991, 19.156], [2.143, 1.838, 13.952], [3.306, 4.046, 21.239], [-0.194, 9.296, 21.241], [6.532, 7.096, 18.09], [0.885, 5.538, 16.586], [-0.193, 2.673, 22.708], [6.805, 0.234, 22.768], [1.557, 2.636, 20.754], [6.967, 9.424, 19.2], [10.186, 3.797, 18.879], [3.307, 5.483, 22.766], [3.518, 0.08, 15.47], [8.555, 7.885, 20.757], [5.058, -0.09, 20.949], [9.836, -0.167, 17.321], [8.628, 6.018, 17.204], [5.055, 5.16, 20.95], [3.215, 8.068, 14.175], [6.806, 9.296, 21.243], [3.884, 0.615, 12.624], [1.558, 6.63, 22.337], [8.215, 3.213, 18.318], [6.818, 4.549, 19.159], [6.409, 0.295, 18.045], [8.555, -0.091, 20.954], [4.397, 0.809, 17.991], [5.057, 1.381, 22.337], [5.027, 4.802, 17.164], [8.556, 1.381, 22.339], [5.056, 6.631, 22.339], [6.804, 5.484, 22.763], [3.05, 9.177, 19.065], [4.346, 2.832, 17.808], [8.472, 1.067, 18.006], [-0.193, 0.234, 22.764], [1.557, 1.383, 22.337], [8.127, 6.072, 14.658], [-0.187, 9.07, 18.999], [1.712, 7.747, 18.698], [6.805, 4.047, 21.238], [8.405, 3.477, 16.355], [-0.193, 4.046, 21.238], [9.837, 0.778, 15.466], [7.117, 4.461, 11.818], [8.848, 8.559, 16.992], [8.933, 7.434, 18.739], [1.559, 5.161, 20.947], [1.81, 6.915, 15.255], [3.302, 7.924, 22.709], [8.555, 2.635, 20.755], [4.79, 4.771, 15.136], [8.748, 2.025, 14.476], [5.004, 5.598, 13.044], [3.013, 5.362, 14.948], [3.798, 9.405, 14.601], [4.476, 10.156, 11.592], [2.135, 3.139, 17.113], [6.401, 9.522, 16.456], [3.042, 6.308, 18.499], [2.86, -0.312, 17.346], [5.094, 7.514, 13.464], [8.777, 1.514, 12.419], [0.133, 6.446, 18.936], [1.128, 2.084, 15.664], [8.844, 7.467, 13.251], [7.742, 8.719, 14.482], [4.694, 1.445, 14.424], [10.298, 3.374, 14.705], [1.148, 0.653, 17.274], [5.573, 6.754, 15.294]]}, "run_times": ["melt and quench of 2 cells with the learned potential PET-MAD, 64 runs (163 atoms): 2,626 to 5,977 s each on 4 vCPUs (AMD EPYC, Intel Xeon).", "r²SCAN relaxation, 128 runs (163 atoms): 97 to 1,027 s each on 16 vCPUs (AMD EPYC, Intel Xeon).", "HSE06 single point, 4 runs (163 atoms): 608 to 987 s each on 16 vCPUs (AMD EPYC, Intel Xeon)."]}